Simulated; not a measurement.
{"formula": "ScGaMoO6", "space_group": "P4_2nm", "property": "large polarons", "method": {"name": "r²SCAN, by Fröhlich's model and Feynman's solution of it, from the band masses, the Born charges and the vibrations at Γ", "program": "dft", "known_error": "In our tests on six simple semiconductors and halides, the electrons' coupling lay within 20% of the value that follows from measurements in five (listed by Devreese, arXiv:cond-mat/0004497) and was half of it in CuCl (whose measured phonon we took from memory), and holes, edges of d or f bands and compounds of Pb, Bi or Po weren't tested."}, "notes": ["Masses are in electron masses, at the polar phonons' energy from each band edge, and α is the Fröhlich coupling. The model leaves out short-range forces, which can trap a carrier whatever its α.", "The remaining notes are on the crystal's structure and ground state.", "The gap in r²SCAN is typically 20 to 30% too narrow, by our tests."], "caution": "Some of these results are doubtful; see the notes after them.", "values": {"electron_frohlich_coupling": 2.48, "electron_polaron_binding_meV": 213, "electron_polaron_mass_m_e": 3.0, "hole_frohlich_coupling": 2.81, "hole_polaron_binding_meV": 244, "hole_polaron_mass_m_e": 3.8, "mean_longitudinal_polar_phonon_meV": 83}, "structure": {"cell": {"a": 4.673, "c": 9.076}, "sites": [["Sc", "2a", 0, 0, 0], ["Ga", "2a", 0, 0, 0.3288], ["Mo", "2a", 0, 0, 0.6659], ["O", "4c", 0.1852, 0.1852, 0.4994], ["O", "4c", 0.1992, 0.1992, 0.8124], ["O", "4c", 0.2069, 0.2069, 0.1706]], "relaxed_in": "r²SCAN", "starting_structure": "a calculated one from the Alexandria database"}, "ground_state": {"method": "r²SCAN", "program": "dft", "energy_above_hull_meV_per_atom": 87, "magnetic_order": "none"}, "notes_on_the_results": {"notes": ["ε∞ is 5.68 and ε₀ is 41.8, and 1/ε∞ − 1/ε₀, as a mean over directions, is 0.152. The longitudinal polar modes that screen most lie between 52 and 99 meV.", "Electrons, at Γ: the conductivity mass is 1.8, and α uses ⟨√m⟩² = 1.6. Summed over the polar modes, α is 2.48, and with a mean phonon of 83 meV the length √(ħ/2mω) is 5.4 Å. The polaron is bound by 213 meV, and its mass is 3.0. So heavy a carrier, with so short a length, may really be a small polaron, which this model doesn't describe.", "Holes, at Γ: the conductivity mass is 2.1, and α uses ⟨√m⟩² = 2.1. Summed over the polar modes, α is 2.81, and with a mean phonon of 83 meV the length √(ħ/2mω) is 4.7 Å. The polaron is bound by 244 meV, and its mass is 3.8. So heavy a carrier, with so short a length, may really be a small polaron, which this model doesn't describe.", "Each band within 0.12 eV of an edge is calculated out to 0.4 Å⁻¹ from it, and interpolated smoothly between the calculated directions. The conductivity mass is from the carriers' mean squared speed in those bands, by Boltzmann's weights. Their kT is set to two fifths of the phonons' energy, so that a parabolic band's current would be carried at that energy.", "For the coupling and the range of masses, a band is taken as a parabola in each direction, which understates α and the polaron's mass where it flattens further out. Where it doesn't reach the phonons' energy, the parabola is fitted where it comes nearest to that, and is rough. In the coupling, a split-off band counts by its Boltzmann factor at 300 K, or is left out if it's over 0.04 eV away and flat in some direction. A polaron's mass is the conductivity mass times the factor that Feynman's whole solution gives for the ellipsoid that best fits its band."]}, "run_times": {"this_property": ["r²SCAN DFPT Γ-point phonons, permittivity and Born charges with their ground state (18 atoms, 64 k-points, further k-points of its own for the field's response): 83 s on 16 vCPUs (Intel Xeon).", "r²SCAN single point with band energies, 3 runs (18 atoms, 75 k-points): from 6 s (bands at 7 k-points) to 13 s (bands at 49 k-points) on 4 vCPUs (AMD EPYC), summing to 26 s.", "Together these used 24 vCPU-minutes."]}}